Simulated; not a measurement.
{"step": "SiHCl2* → SiCl2* + H*", "face": "Ru(0001)", "about": "Part of a network of reactions for the thermal atomic layer deposition of Ru on itself. The slab was cut from the crystal at rev-vdW-DF2's lattice (a = 2.711, c = 4.276 Å), and is 6.4 Å thick, with its lowest 50% of atoms held. In rev-vdW-DF2's tests of this slab with Cl, CO and an adatom, a finer k-mesh than the energies' moved an energy of adsorption by up to 0.01 eV (0.5%), a wider cell (where the site was the same) by 0.01 eV (0.6%), and more held layers by 0.07 eV (3.3%), where the percentages are of those energies' mean size.", "method": "Plane-wave PAW DFT in our DFT code. rev-vdW-DF2 made the structures and vibrations, from starts that learned potentials proposed, and r²SCAN+rVV10, optB88-vdW and RPBE are single points on those structures. optB88-vdW is close kin to rev-vdW-DF2, so their agreement shows little, and RPBE has no dispersion, so it binds large fragments too weakly. A star marks what is adsorbed. Each fragment is alone in its cell on a clean face, where a film that grows is crowded and rough. Energies are electronic, with no zero-point energy unless they say so. The slab is Ru64, with its lowest 32 atoms held, in a cell of 1.02 nm² by 22.5 Å, with a dipole correction. Its k-mesh is 2×2 shifted for structures and 3×3 shifted for energies, which are extrapolated from a Gaussian smearing of 0.2 eV. Each energy had a search for lower electronic states. rev-vdW-DF2's also tested for a magnet, and the other methods have spin only where it found one. Wavenumbers are with the slab held still, so by the reduced mass the stretch of a bond to one of its atoms is too low, by up to about half where that atom is much the lighter. Reactants and products are each at their lowest found, and apart, from runs that aren't among those timed here. Atoms count as bonded within 1.22 times the sum of their covalent radii plus 0.1 Å, and hollows of different stacking aren't told apart.", "search": "The learned potential PET-MAD began 18 scans and 40 guesses with the bonds half made, and refined the lowest, which it also tried at 24 other places. Another learned potential climbed from 32 copies of the lowest tops. DFT tried 1 of the lowest paths, and a lower one may exist. Moves between sites and conformers are taken to be faster than the step. One calculator jumped between all these structures, which is the likely cause of any warning on its trajectory's energy.", "known_errors": ["Against 15 barriers of small molecules on Ru, Rh, Ir and NiAl, derived from measurements (three are those of functionals that match molecular beams, one of them RPBE), the mean absolute error was 0.41 eV (46% of the mean size) in rev-vdW-DF2, 0.50 (55%) in r²SCAN+rVV10, 0.35 (39%) in optB88-vdW and 0.16 (18%) in RPBE. On average rev-vdW-DF2 put the 7 from the gas 0.56 eV (77%) too low, the 5 splittings on the surface 0.29 eV (31%) too low and the 3 recombinations 0.28 eV (22%) too high. In rev-vdW-DF2, 29 differences between them of over 0.2 eV (0.87 on average) were 58% off, and 86% had the right sign. So rev-vdW-DF2 missed our pass mark (0.2 eV and 25%, with differences under 50% off and 85% right in sign). RPBE met it. Trends between faces are barely tested. No measured case had a halogen, a precursor or a large ligand, or was on Mo or a silicide.", "A random 162 steps were searched again on PET-MAD alone, about three times as hard and from another seed. In rev-vdW-DF2 its top was over 0.1 eV lower (about 14% of a typical barrier) in 24, and that much higher in 11. Only 10 of the lower ones were converged saddles that lead to the products, and those were at most 0.5 eV lower.", "As a test of the program alone, VASP made r²SCAN+rVV10 single points on the same structures for 1099 steps of smaller fragments without spin. Its barriers differed from our DFT code's by a mean 0.004 eV (0.6% of their mean size), and by at most 0.03."], "outcome": "The top is a saddle that was converged on DFT's forces, with a negative curvature along its mode. DFT relaxations from its two sides gave the structures before and after it. Those could stop at 0.05 eV/Å, so either may be a shelf and no true minimum.", "top_above_the_reactants_eV": {"rev-vdW-DF2": 0.0, "r²SCAN+rVV10": 0.01, "optB88-vdW": 0.0, "RPBE": 0.01, "range": "0.01 eV, of values near zero (0.01 eV without RPBE)"}, "reaction_energy_eV": {"rev-vdW-DF2": -0.15, "r²SCAN+rVV10": -0.12, "optB88-vdW": -0.14, "RPBE": -0.13, "range": "0.03 eV, 22% of their mean size (0.03 eV without RPBE)", "signs": "agree"}, "rates": {"about": "By transition-state theory, at kT/h over the highest in free energy of the top and the two sides, with no tunnelling, diffusion or count of equivalent paths. Where two fragments meet, a constant is per site, and is to be multiplied by both coverages. The adsorbate's atoms vibrate harmonically on a rigid slab, with imaginary modes and those under 50 cm⁻¹ raised to that, which understates the entropy of what is loosely bound.", "°C": [200, 300, 400], "forward": {"rev-vdW-DF2_zero_point_change_to_the_top_eV": -0.03, "rev-vdW-DF2_prefactor_over_the_top_at_300_°C_per_s": "7.1e+12", "log10_rate_constant_per_s": {"rev-vdW-DF2": [13.0, 13.1, 13.1], "r²SCAN+rVV10": [13.0, 13.0, 13.0], "optB88-vdW": [13.0, 13.1, 13.1], "RPBE": [13.0, 13.0, 13.0], "range": [0.0, 0.1, 0.1], "range_without_RPBE": [0.0, 0.1, 0.1]}}, "backward": {"rev-vdW-DF2_zero_point_change_to_the_top_eV": -0.03, "rev-vdW-DF2_prefactor_over_the_top_at_300_°C_per_s": "7.7e+12", "log10_rate_constant_per_s": {"rev-vdW-DF2": [11.4, 11.8, 12.0], "r²SCAN+rVV10": [11.7, 11.9, 12.1], "optB88-vdW": [11.5, 11.9, 12.1], "RPBE": [11.6, 11.9, 12.1], "range": [0.3, 0.1, 0.1], "range_without_RPBE": [0.3, 0.1, 0.1]}}}, "in_rev-vdW-DF2": {"apart": {"SiHCl2*": "Cl to 1 Ru; Si to 3 Ru; H to 1 Ru", "SiCl2*": "Cl to 1 Ru; Si to 3 Ru", "H*": "H to 3 Ru"}, "along_the_path": {"before": {"eV_against_the_top_on_the_structures_mesh": 0.0, "parting_Si2–H3_Å": 1.89, "bonded": "Cl to 1 Ru; Si to 3 Ru; H to 1 Ru"}, "top": {"eV_against_the_top_on_the_structures_mesh": 0.0, "parting_Si2–H3_Å": 2.09, "bonded": "Cl to 1 Ru; Si to 3 Ru; H to 1 Ru"}, "after": {"eV_against_the_top_on_the_structures_mesh": -0.15, "parting_Si2–H3_Å": 3.02, "bonded": "Cl to 1 Ru; Si to 3 Ru; H to 3 Ru"}}, "at_the_top": {"bonds_to_the_slab_Å": {"Cl1–Ru(s)": [2.51], "Si2–Ru(s)": [2.33, 2.35, 2.89], "H3–Ru(s)": [1.66]}, "own_bonds_Å": {"Cl1–Si2": 2.22, "Si2–Cl4": 2.07}, "bader_charge_e": 0.04, "bader_charges_e": {"Cl1": -0.63, "Si2": 1.56, "H3": -0.18, "Cl4": -0.72}, "work_function_eV": {"clean": 5.3, "with_it": 5.35}, "d_band_centre_of_the_bonded_atoms_when_clean_eV": -1.46, "largest_move_of_a_slab_atom_Å": 0.12, "wavenumbers_cm-1": "245i 54 70 83 120 178 236 256 320 350 553 1813", "structure_Å": "Cl1 0.00 0.00 2.56; Si2 -1.88 0.98 1.91; H3 -0.97 2.84 1.64; Cl4 -2.71 1.50 3.73; Ru(s) 0.05 -0.08 0.05; Ru(s) -2.74 -0.10 0.03; Ru(s) -1.32 2.36 0.09"}}, "run_times": ["a search for a fragment's poses with the learned potential PET-MAD (68 atoms): 449 s on 16 vCPUs (AMD EPYC).", "a search for a step's saddles with the learned potential PET-MAD (68 atoms): 936 s on 16 vCPUs (AMD EPYC).", "rev-vdW-DF2 search for a saddle and its ends in our DFT code, with the learned potential PET-MAD choosing the steps (68 atoms): 575 s on 16 vCPUs (AMD EPYC).", "rev-vdW-DF2 relaxation of a slab in our DFT code (64 atoms): 29 s on 16 vCPUs (AMD EPYC).", "rev-vdW-DF2 single point on a slab in our DFT code, with a search for lower electronic states, 3 runs (64 to 68 atoms): 16 to 310 s each on 16 vCPUs (AMD EPYC).", "r²SCAN+rVV10 single point on a slab in our DFT code, with a search for lower electronic states, 2 runs (64 to 68 atoms): 130 to 215 s each on 16 vCPUs (AMD EPYC, Intel Xeon).", "optB88-vdW single point on a slab in our DFT code, with a search for lower electronic states, 2 runs (64 to 68 atoms): 32 to 44 s each on 16 vCPUs (AMD EPYC).", "RPBE single point on a slab in our DFT code, with a search for lower electronic states, 2 runs (64 to 68 atoms): 24 to 42 s each on 16 vCPUs (AMD EPYC).", "searches for saddles and their ends with a learned potential, and not DFT (68 atoms): 17 s on one shared H100.", "rev-vdW-DF2 force constants of an adsorbate by finite differences in our DFT code (68 atoms): 267 s on 16 vCPUs (AMD EPYC)."]}